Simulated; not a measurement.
{"formula": "Cu2Sc2Ge4O13", "space_group": "P2_1/m", "property": "phonon spectrum", "method": {"name": "harmonic phonons by finite displacements in r²SCAN", "program": "The DFT code for the forces and phonopy 4.13 for the dynamical matrices, with our own scripts for the force constants, their interpolation and the sums", "known_error": "In our tests of r²SCAN on magnetic insulators, mostly with a U, the highest optical frequency at Γ, without any longitudinal shift, was typically 1% from the measured one and at worst 35% (17 crystals), and the entropy, which lacks the spins' part, up to 22% too low (4). Those tests had phonopy's usual interpolation, and not this one, which hasn't been tested against measurement. It's least sure for the softest sound waves, which it can make too stiff or too soft, and so for the displacements, above all in layers, chains or molecules."}, "notes": ["The force constants are from frozen waves at 8 distinct wavevectors, on a superlattice that is at least 9 Å across. One further wave was calculated apart, and the interpolation doesn't use it.", "The LO–TO splitting is from Born charges and ε∞ found by perturbation theory with PBEsol+U, on the crystal as relaxed in PBEsol+U, with a U of 7 eV on Cu, so the longitudinal modes and the highest frequency are less sure than the rest.", "The optical frequencies at Γ are without the shift of the longitudinal modes.", "On a superlattice under 10 Å across the displacements may be off by 5% or more, since it has few of the long waves on which they rest.", "The sums over the modes are given whether or not the crystal survives to each temperature, and leave out anharmonicity, thermal expansion and the spins' part.", "An instability between the calculated wavevectors could be missed, as could a weak one to a uniform strain.", "The Debye temperature is that of a Debye spectrum with the same mean frequency, and can lie far from the usual one, which rests on the sound waves.", "Wavevectors q are in the reciprocal axes of the conventional cell.", "The remaining notes are on the crystal's structure and ground state.", "r²SCAN can choose the wrong magnetic order, or give one to a crystal that really has none."], "caution": "The crystal's structure or ground state is in some doubt; see the notes after the results.", "values": {"has_imaginary_modes": false, "highest_frequency_cm-1": 1013, "optical_frequencies_at_gamma_cm-1": [45, 79, 82, 87, 94, 95, 102, 105, 113, 121, 122, 126, 128, 137, 139, 141, 144, 151, 153, 156, 157, 167, 169, 172, 176, 189, 193, 194, 194, 196, 198, 200, 204, 209, 223, 231, 232, 237, 238, 242, 246, 249, 253, 254, 259, 265, 271, 273, 284, 284, 287, 294, 300, 303, 312, 317, 324, 326, 328, 332, 333, 338, 348, 351, 353, 354, 357, 363, 370, 370, 379, 381, 393, 403, 412, 415, 415, 426, 428, 446, 448, 467, 473, 477, 482, 486, 514, 528, 550, 554, 557, 568, 577, 594, 595, 602, 607, 712, 717, 723, 733, 736, 738, 743, 751, 768, 782, 786, 787, 789, 798, 808, 810, 811, 824, 831, 837, 838, 843, 852, 853, 995, 1000], "highest_longitudinal_frequency_at_gamma_cm-1": 1013, "frequencies_at_zone_boundary_cm-1": {"q = (0, 0, 1/2)": [37, 37, 44, 51, 56, 92, 95, 97, 99, 101, 108, 118, 120, 121, 122, 124, 131, 132, 134, 138, 145, 150, 155, 161, 162, 169, 179, 180, 188, 188, 190, 195, 197, 204, 208, 211, 213, 215, 220, 224, 235, 240, 242, 248, 253, 254, 257, 260, 266, 266, 274, 279, 282, 296, 297, 303, 313, 319, 324, 324, 325, 328, 328, 330, 338, 348, 353, 353, 353, 357, 361, 365, 375, 377, 381, 401, 404, 407, 418, 421, 422, 430, 437, 451, 460, 471, 491, 496, 512, 531, 547, 555, 556, 560, 572, 594, 596, 601, 607, 609, 714, 715, 732, 733, 735, 738, 748, 750, 783, 785, 787, 788, 793, 805, 805, 809, 821, 832, 834, 835, 839, 846, 850, 852, 1000, 1011], "q = (1/2, 0, 0)": [44, 72, 75, 79, 89, 90, 95, 98, 105, 108, 114, 115, 124, 125, 128, 130, 131, 138, 139, 141, 152, 154, 155, 163, 167, 172, 172, 177, 177, 184, 186, 189, 194, 201, 201, 206, 215, 226, 227, 228, 230, 236, 237, 242, 242, 247, 248, 261, 264, 265, 267, 271, 282, 282, 287, 288, 288, 298, 307, 316, 321, 324, 326, 337, 352, 352, 355, 364, 364, 369, 374, 379, 382, 384, 398, 410, 413, 418, 426, 434, 438, 438, 450, 455, 471, 485, 486, 491, 498, 506, 509, 510, 521, 527, 534, 536, 595, 606, 610, 633, 714, 717, 730, 732, 738, 742, 743, 746, 751, 774, 781, 784, 789, 794, 806, 820, 831, 831, 834, 840, 843, 843, 846, 874, 992, 994], "q = (1/2, 0, 1/2)": [44, 75, 75, 83, 87, 90, 93, 96, 98, 114, 116, 117, 122, 122, 123, 124, 124, 139, 139, 145, 150, 155, 161, 162, 167, 174, 178, 179, 186, 192, 194, 196, 200, 200, 203, 206, 213, 217, 217, 219, 220, 230, 232, 239, 245, 247, 247, 258, 262, 263, 263, 272, 278, 280, 289, 298, 304, 306, 310, 318, 320, 322, 330, 337, 342, 350, 352, 360, 368, 368, 381, 382, 382, 383, 390, 412, 419, 419, 420, 430, 436, 446, 448, 457, 473, 478, 494, 495, 497, 499, 506, 509, 522, 527, 536, 536, 596, 606, 610, 633, 714, 716, 731, 732, 737, 738, 744, 748, 751, 775, 778, 782, 786, 791, 815, 827, 827, 834, 834, 838, 840, 841, 859, 863, 993, 994], "q = (0, 1/2, 0)": [46, 46, 59, 59, 62, 62, 85, 85, 95, 95, 104, 104, 119, 119, 134, 134, 140, 140, 147, 147, 156, 156, 162, 162, 169, 169, 182, 182, 192, 192, 194, 194, 201, 201, 204, 204, 224, 224, 227, 227, 239, 239, 247, 247, 254, 254, 256, 256, 272, 272, 278, 278, 280, 280, 281, 281, 300, 300, 313, 313, 328, 328, 334, 334, 343, 343, 354, 354, 360, 360, 368, 368, 375, 375, 400, 400, 411, 411, 420, 420, 435, 435, 454, 454, 471, 471, 486, 486, 490, 490, 546, 546, 548, 548, 576, 576, 595, 595, 604, 604, 720, 720, 730, 730, 738, 738, 763, 763, 784, 784, 788, 788, 799, 799, 818, 818, 822, 822, 835, 835, 844, 844, 854, 854, 996, 996], "q = (0, 1/2, 1/2)": [47, 47, 59, 59, 73, 73, 84, 84, 98, 98, 111, 111, 115, 115, 122, 122, 141, 141, 147, 147, 153, 153, 166, 166, 172, 172, 185, 185, 188, 188, 197, 197, 198, 198, 206, 206, 216, 216, 223, 223, 245, 245, 249, 249, 250, 250, 253, 253, 268, 268, 273, 273, 286, 286, 289, 289, 298, 298, 321, 321, 331, 331, 337, 337, 346, 346, 348, 348, 361, 361, 365, 365, 377, 377, 389, 389, 416, 416, 421, 421, 432, 432, 437, 437, 471, 471, 490, 490, 513, 513, 542, 542, 551, 551, 575, 575, 594, 594, 604, 604, 721, 721, 727, 727, 740, 740, 764, 764, 784, 784, 787, 787, 797, 797, 814, 814, 831, 831, 838, 838, 840, 840, 846, 846, 998, 998], "q = (1/2, 1/2, 0)": [62, 62, 73, 73, 90, 90, 99, 99, 108, 108, 118, 118, 130, 130, 134, 134, 140, 140, 145, 145, 157, 157, 159, 159, 168, 168, 175, 175, 180, 180, 189, 189, 190, 190, 195, 195, 218, 218, 228, 228, 237, 237, 240, 240, 242, 242, 258, 258, 262, 262, 273, 273, 282, 282, 291, 291, 297, 297, 298, 298, 318, 318, 327, 327, 346, 346, 356, 356, 372, 372, 381, 381, 391, 391, 403, 403, 418, 418, 424, 424, 443, 443, 448, 448, 481, 481, 488, 488, 502, 502, 510, 510, 527, 527, 534, 534, 601, 601, 618, 618, 723, 723, 729, 729, 737, 737, 744, 744, 760, 760, 777, 777, 791, 791, 811, 811, 834, 834, 840, 840, 842, 842, 863, 863, 993, 993], "q = (1/2, 1/2, 1/2)": [62, 62, 73, 73, 90, 90, 94, 94, 100, 100, 113, 113, 126, 126, 137, 137, 144, 144, 157, 157, 161, 161, 166, 166, 167, 167, 177, 177, 178, 178, 182, 182, 194, 194, 203, 203, 216, 216, 218, 218, 226, 226, 239, 239, 250, 250, 255, 255, 259, 259, 267, 267, 282, 282, 292, 292, 297, 297, 313, 313, 320, 320, 333, 333, 340, 340, 358, 358, 369, 369, 378, 378, 387, 387, 395, 395, 425, 425, 431, 431, 439, 439, 453, 453, 480, 480, 487, 487, 499, 499, 510, 510, 528, 528, 535, 535, 601, 601, 618, 618, 723, 723, 729, 729, 737, 737, 744, 744, 757, 757, 777, 777, 792, 792, 813, 813, 835, 835, 840, 840, 847, 847, 858, 858, 993, 993]}, "dispersion_cm-1": {"(ζ, 0, 0)": {"ζ = 0": [0, 0, 0, 45, 79, 82, 87, 94, 95, 102, 105, 113, 121, 122, 126, 128, 137, "…", 851, 852, 853, 998, 1000], "ζ = 1/4*": [37, 57, 63, 67, 77, 82, 92, 98, 99, 106, 110, 116, 120, 121, 125, "…", 847, 847, 866, 994, 998], "ζ = 1/2": [44, 72, 75, 79, 89, 90, 95, 98, 105, 108, 114, 115, 124, 125, 128, "…", 843, 846, 874, 992, 994]}, "(0, ζ, 0)": {"ζ = 0": [0, 0, 0, 45, 79, 82, 88, 94, 95, 102, 107, 113, 121, 122, 126, 130, 139, "…", 843, 852, 853, 995, 1000], "ζ = 1/4*": [25, 30, 39, 50, 77, 79, 85, 89, 94, 96, 100, 111, 122, 124, 131, "…", 845, 852, 854, 995, 998], "ζ = 1/2": [46, 46, 59, 59, 62, 62, 85, 85, 95, 95, 104, 104, 119, 119, 134, 134, 140, 140, 147, 147, 156, 156, 162, 162, 169, 169, 182, 182, 192, 192, "…", 822, 822, 835, 835, 844, 844, 854, 854, 996, 996]}, "(0, 0, ζ)": {"ζ = 0": [0, 0, 0, 45, 79, 82, 87, 94, 95, 102, 105, 113, 121, 122, 126, 128, 137, "…", 848, 852, 853, 1000, 1009], "ζ = 1/4*": [20, 24, 44, 53, 66, 69, 91, 99, 99, 101, 112, 113, 119, 123, 125, "…", 849, 850, 852, 1000, 1010], "ζ = 1/2": [37, 37, 43, 51, 56, 92, 95, 97, 99, 101, 108, 118, 120, 121, 122, "…", 846, 850, 852, 1000, 1011]}}, "density_of_states": {"bin_width_cm-1": 100, "percent_of_modes": [7, 20, 18, 15, 11, 7, 2, 11, 8, 1, 0]}, "mean_frequency_cm-1": 397, "mean_frequency_by_element_cm-1": {"Cu": 203, "Sc": 286, "Ge": 301, "O": 473}, "debye_temperature_of_the_mean_frequency_K": 761, "widest_gap_cm-1": 118, "branch_groups": [{"branches": 100, "range_cm-1": [0, 633], "kinetic_energy_percent": {"O": 55, "Ge": 21, "Cu": 12, "Sc": 12}}, {"branches": 24, "range_cm-1": [712, 874], "kinetic_energy_percent": {"O": 89, "Ge": 10}}, {"branches": 2, "range_cm-1": [992, 1013], "kinetic_energy_percent": {"O": 93}}], "zero_point_energy_meV_per_atom": 73.8, "vibrational_free_energy_meV_per_atom": {"50 K": 74, "100 K": 72, "200 K": 63, "298 K": 48, "600 K": -35, "1000 K": -199}, "vibrational_entropy_J_per_K_mol_atoms": {"50 K": 1.2, "100 K": 4.6, "200 K": 12.1, "298 K": 18.6, "600 K": 33.1, "1000 K": 45.0}, "isochoric_heat_capacity_J_per_K_mol_atoms": {"50 K": 2.7, "100 K": 7.5, "200 K": 14.3, "298 K": 18.1, "600 K": 22.6, "1000 K": 24.0}, "isochoric_specific_heat_at_298_K_J_per_g_K": 0.533, "mean_on_site_force_constant_N_per_m": {"Cu": 212, "Sc": 255, "Ge": 588, "O": 272}, "rms_displacement_along_one_axis_at_298_K_Å": {"Cu": 0.096, "Sc": 0.071, "Ge": 0.072, "O": 0.098}, "rms_displacement_along_one_axis_at_0_K_Å": {"Cu": 0.044, "Sc": 0.041, "Ge": 0.036, "O": 0.059}, "rms_displacement_by_axis_at_298_K_Å": {"Cu": {"a": 0.105, "b": 0.109, "c": 0.069}, "Sc": {"a": 0.075, "b": 0.071, "c": 0.066}, "Ge": {"a": 0.07, "b": 0.08, "c": 0.064}, "O": {"a": 0.099, "b": 0.112, "c": 0.08}}}, "structure": {"cell": {"a": 4.909, "b": 8.733, "c": 12.343, "beta": 95.83}, "sites": [["Cu", "4f", 0.0473, 0.0028, 0.1233], ["Sc", "4f", 0.0472, 0.5607, 0.3723], ["Ge", "2e", 0.3997, 0.25, 0.4856], ["Ge", "2e", 0.5048, 0.25, 0.7682], ["Ge", "2e", 0.6052, 0.25, 0.0071], ["Ge", "2e", 0.6698, 0.25, 0.2473], ["O", "2e", 0.209, 0.25, 0.6773], ["O", "2e", 0.3595, 0.25, 0.894], ["O", "2e", 0.44, 0.25, 0.1269], ["O", "2e", 0.4513, 0.25, 0.3475], ["O", "2e", 0.7111, 0.25, 0.5671], ["O", "4f", 0.1271, 0.585, 0.7495], ["O", "4f", 0.1944, 0.5848, 0.9958], ["O", "4f", 0.21, 0.0821, 0.4959], ["O", "4f", 0.2894, 0.5871, 0.2403]], "relaxed_in": "r²SCAN", "starting_structure": "a measured one from the Crystallography Open Database"}, "ground_state": {"method": "r²SCAN", "program": "dft", "energy_above_hull_meV_per_atom": 16, "magnetic_order": "antiferromagnetic"}, "notes_on_the_results": {"notes": ["For the interpolation, each force constant, apart from the dipoles' part, which is summed by Ewald's method, is shared among its pair's periodic images, with weights that fall as the seventh power of their distance, and the shares are then adjusted to meet Born and Huang's conditions of rotational invariance and zero stress. That leaves the modes at the superlattice's own wavevectors as they were calculated.", "Calculated apart, the lowest mode is 29 cm⁻¹ at q = (1/6, 0, −1/6), where the interpolation gives 29.", "The zone's boundary is listed only where a wave doubles the cell. The softest mode there has 56% of its kinetic energy on Cu, 27% on O and 17% on Ge. O moves furthest.", "The forces are those of its calculated antiferromagnetic order at 0 K.", "The dispersion's lines are in the reciprocal axes of the conventional cell, and run from Γ up to the wave that doubles the primitive cell. A point with * is interpolated, which is least sure for the lowest branches, and can make a real mode imaginary, or an imaginary one real. At ζ = 0 the longitudinal modes have their shift for that direction. On a superlattice under 10 Å across, a low mode with * can be off by half or more, as one was in our test of HfVGe. Only the lowest and the highest modes are listed, and … stands for the rest.", "The remaining notes are on the crystal's structure and ground state.", "Without a U, the gap in r²SCAN of a compound with moments on an open d shell can be several times too narrow."]}, "run_times": {"this_property": ["r²SCAN single point, 310 runs (spin-polarised): from 38 s (42 atoms, 48 k-points) to 4.0 min (84 atoms, 24 k-points) on 16 vCPUs, summing to 11 h.", "r²SCAN single point, 36 runs (252 atoms, 8 k-points, spin-polarised): 3.1 to 6.9 min each on 32 vCPUs (AMD EPYC), summing to 3.3 h.", "PBEsol+U single point, 3 runs (42 atoms, spin-polarised): from 18 s (20 k-points) to 58 s (72 k-points) on 16 vCPUs (AMD EPYC), summing to 94 s.", "PBEsol+U search for the lowest filling of the orbitals (42 atoms, 6 k-points, spin-polarised, light settings): 1.8 min on 4 vCPUs (AMD EPYC).", "PBEsol+U relaxation (42 atoms, 20 k-points, spin-polarised, 6 steps): 43 s on 16 vCPUs (AMD EPYC).", "PBEsol+U single point with band energies, 3 runs (42 atoms, 72 k-points, spin-polarised): from 58 s (bands at 20 k-points) to 93 s (bands at 52 k-points) on 16 vCPUs (AMD EPYC), summing to 3.6 min.", "PBEsol+U DFPT permittivity and Born charges with their ground state (42 atoms, 36 k-points, further k-points of its own for the field's response, spin-polarised): 3.0 min on 16 vCPUs (AMD EPYC).", "phonopy, phonon spectrum and thermal properties from given force constants (42 atoms): 18 s on 4 vCPUs (AMD EPYC).", "phonopy, phonon spectrum and thermal properties from given force constants (42 atoms): 1.9 min on 1 vCPU (Intel Xeon).", "phonopy, phonon density of states from given force constants (42 atoms): 26 s on 1 vCPU (Intel Xeon).", "phonopy, phonon dispersion from given force constants (42 atoms): 2 s on 1 vCPU (Intel Xeon).", "Together these used 283 vCPU-hours."]}}